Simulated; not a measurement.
{"formula": "TmSnGe", "space_group": "Cmcm", "property": "orbital make-up of the electronic states", "method": {"name": "r²SCAN, with Löwdin's projections of the states", "program": "our DFT code", "known_error": "In our tests on 61 crystals, our DFT code and VASP agreed within 0.05 eV on a centre and 1 point on a share nine times in ten, but another choice of orbitals often changes a share by 10 to 60% of itself, and typically moves a centre by 0.1 eV, or by 0.3 for an early metal's d and 0.7 for a metal's p."}, "notes": ["Our DFT code projects the states on free atoms' orbitals, made orthogonal by Löwdin's method, and our own script averages over energy, so counts and shares are approximate.", "A shell's centre is the mean energy of the middle 80% of its filled states, over all its element's atoms, and its marks are the means around their 10% and 90% points. Its count includes its share of the bonds, so a formally empty shell has one too.", "Energies are from the Fermi level, and states are counted down to −17 eV. A shell may have gaps between its marks, so its centre is a mean and needn't be a level. Weight in a distant band can pull a mark far out, and the centre too.", "Densities of states are of both spins, and are converged to about 5%, except beside narrow peaks and in dips. Those at the Fermi level are averaged over about 0.1 eV, so beside a steep edge they take in its tail.", "The rest of the states lies in shells that aren't named, such as most elements' outer s, or in no orbital, as between the atoms. Most metals' empty p shells aren't projected on, so their neighbours' counts and shares take in part of that weight.", "The d shell of Tm is wide enough to take in part of the neighbours' states, so its weight in the filled states and at the Fermi level can be too high.", "These states are calculated without spin–orbit coupling, which would split Sn 5p.", "The remaining notes are on the crystal's structure and ground state.", "Tm is calculated as trivalent, with its 4f electrons held in the core, so their moment and levels are left out. Its PAW file is pslibrary's, regenerated with an added f projector that was set by agreement with VASP.", "r²SCAN puts grey tin, the reference for Sn, about 0.1 eV per atom too far below white tin, the metal (against the real difference in Mehl et al., arXiv:2010.07168). So a metal's formation energy can be about 0.1 eV too high for each Sn atom, as our fit to measured intermetallics also finds, with a wide scatter. That changes its energy above the hull only where elemental Sn is a competing phase.", "The ground state's values with spin–orbit coupling are our DFT code's without it, plus the changes that VASP finds in r²SCAN, since our DFT code can't add it with our PAW files that hold 4f electrons in the core."], "values": {"filled_shells": {"Tm 5d": {"electrons_per_atom": 2.2, "centre_eV": -2.46, "lower_mark_eV": -8.0, "upper_mark_eV": -0.4}, "Sn 5s": {"electrons_per_atom": 1.4, "centre_eV": -7.31, "lower_mark_eV": -10.2, "upper_mark_eV": -2.8}, "Sn 5p": {"electrons_per_atom": 2.6, "centre_eV": -2.94, "lower_mark_eV": -8.0, "upper_mark_eV": -0.6}, "Ge 4s": {"electrons_per_atom": 1.4, "centre_eV": -8.38, "lower_mark_eV": -10.8, "upper_mark_eV": -3.8}, "Ge 4p": {"electrons_per_atom": 2.8, "centre_eV": -2.79, "lower_mark_eV": -6.8, "upper_mark_eV": -1.0}}, "states_at_the_fermi_level_per_eV_per_atom": 0.39, "mean_states_per_eV_per_atom_in_ranges_from_the_fermi_level": {"−1.5 to 0 eV": 0.53, "−0.3 to 0 eV": 0.4, "0 to 0.3 eV": 0.34, "0 to 1.5 eV": 0.3}, "shares_at_the_fermi_level_percent": {"Tm 5d": 42, "Sn 5p": 31, "Ge 4p": 19, "Sn 5s": 3, "Ge 4s": 2, "the rest": 3}, "states_at_the_fermi_level_per_eV_per_atom_of_its_element": {"Tm 5d": 0.48, "Sn 5s": 0.036, "Sn 5p": 0.36, "Ge 4s": 0.028, "Ge 4p": 0.22}}, "structure": {"cell": {"a": 4.216, "b": 16.208, "c": 4.01}, "sites": [["Tm", "4c", 0, 0.0948, 0.25], ["Sn", "4c", 0, 0.7444, 0.25], ["Ge", "4c", 0, 0.4475, 0.25]], "relaxed_in": "r²SCAN", "starting_structure": "a calculated one from the Open Quantum Materials Database"}, "ground_state": {"method": "r²SCAN", "program": "our DFT code", "energy_above_hull_meV_per_atom": 2, "magnetic_order_without_4f_moments": "none"}, "notes_on_the_results": {"notes": ["Within 1.5 eV of the Fermi level the density of states, per eV and atom and averaged over about 0.1 eV, is highest (0.63) at −1.25 eV. Within 1.5 eV of the Fermi level it is lowest (0.21) at +1.15 eV."]}, "run_times": {"this_property": ["Our DFT code, r²SCAN single point with density of states (6 atoms, 9×9×9 k-mesh, 16×16×16 k-mesh for the density of states): 14 s on 16 vCPUs (AMD EPYC)."]}}